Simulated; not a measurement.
{"series": "Ions by the loss of X from WX2, in the gas", "what_changes": "the ligand X", "about": "These values are gathered from the members' own records, and the series may have further members that aren't given here. A pair of members is compared in the methods that have both. The methods disagree on it if two put it in opposite orders, each by more than any stated margin, and it's otherwise too close to tell if one is within that margin. Signs are counted likewise. A percentage is null where the mean size is within the margin. Agreement between methods doesn't show that they're right.", "quantities": [{"quantity": "the threshold at 0 K of dissociative attachment, with the electron on what is lost, in eV", "methods_and_checks": ["A threshold is the least energy that an electron has to bring for the parts at rest, with no barrier or resonance calculated, and a negative one means that the step gives out energy. Single points in PySCF, in a triple-zeta basis with diffuse functions (quadruple zeta for CCSD(T)), on ωB97X-D3(BJ) structures, with a shared spin–orbit shift and, unless the value is vertical, zero-point energy. A member may never have been made. Each ion has the lowest form that any start reached. Other isomers weren't searched for, and may lie lower. Thresholds of attachment aren't checked against measurements."], "members": [{"member": "e⁻ + WCp2 → WCp + Cp⁻ (X = Cp)", "note": "The sextet of WCp lies too close to its quartet to be sure of its spin. WCp keeps 1 imaginary mode, of up to 73i cm⁻¹, which pushing the atoms that way didn't remove.", "ωB97M-V": 4.27, "PBE0-D3(BJ)": 4.1, "r²SCAN-D4": 4.01, "B2GP-PLYP-D3(BJ)": 4.27}, {"member": "e⁻ + WH2 → WH + H⁻ (X = H)", "ωB97M-V": 2.15, "PBE0-D3(BJ)": 2.17, "r²SCAN-D4": 2.16, "B2GP-PLYP-D3(BJ)": 2.32, "CCSD(T)": 2.09}, {"member": "e⁻ + WF2 → WF + F⁻ (X = F)", "note": "The methods disagree on the spin of WF2: the singlet is lower in r²SCAN-D4, by up to 0.13 eV. The relaxed WF2 is taken as the triplet in every method. The methods disagree on the spin of WF2: the quintet is lower in r²SCAN-D4, by up to 0.09 eV. The relaxed WF2 is taken as the triplet in every method.", "ωB97M-V": 3.27, "PBE0-D3(BJ)": 2.8, "r²SCAN-D4": 2.74, "B2GP-PLYP-D3(BJ)": 3.19, "CCSD(T)": 3.05}, {"member": "e⁻ + WCl2 → WCl + Cl⁻ (X = Cl)", "note": "The triplet of WCl2 lies too close to its quintet to be sure of its spin.", "ωB97M-V": 0.97, "PBE0-D3(BJ)": 0.97, "r²SCAN-D4": 0.98, "B2GP-PLYP-D3(BJ)": 1.08, "CCSD(T)": 0.96}, {"member": "e⁻ + WBr2 → WBr + Br⁻ (X = Br)", "ωB97M-V": 0.62, "PBE0-D3(BJ)": 0.62, "r²SCAN-D4": 0.62, "B2GP-PLYP-D3(BJ)": 0.77, "CCSD(T)": 0.6}, {"member": "e⁻ + WI2 → WI + I⁻ (X = I)", "ωB97M-V": 0.19, "PBE0-D3(BJ)": 0.22, "r²SCAN-D4": 0.21, "B2GP-PLYP-D3(BJ)": 0.43, "CCSD(T)": 0.2}, {"member": "e⁻ + W(NH2)2 → W(NH2) + NH2⁻ (X = NH2, amido)", "note": "The methods disagree on the spin of W(NH2)2: the triplet is lower in ωB97M-V, by up to 0.04 eV. The relaxed W(NH2)2 is taken as the quintet in every method. The methods disagree on the spin of W(NH2): the sextet is lower in PBE0-D3(BJ) and r²SCAN-D4, by up to 0.19 eV. The relaxed W(NH2) is taken as the quartet in every method.", "ωB97M-V": 3.17, "PBE0-D3(BJ)": 3.59, "r²SCAN-D4": 3.67, "B2GP-PLYP-D3(BJ)": 3.32, "CCSD(T)": 3.16}, {"member": "e⁻ + W(OH)2 → W(OH) + OH⁻ (X = OH, hydroxo)", "note": "The methods disagree on the spin of W(OH)2: the singlet is lower in r²SCAN-D4, by up to 0.12 eV. The relaxed W(OH)2 is taken as the triplet in every method. The methods disagree on the spin of W(OH): the sextet is lower in PBE0-D3(BJ) and r²SCAN-D4, by up to 0.45 eV. The relaxed W(OH) is taken as the quartet in every method.", "ωB97M-V": 3.73, "PBE0-D3(BJ)": 3.72, "r²SCAN-D4": 3.71, "B2GP-PLYP-D3(BJ)": 3.78, "CCSD(T)": 3.57}, {"member": "e⁻ + W(OMe)2 → W(OMe) + OCH3⁻ (X = OMe, methoxo)", "note": "The methods disagree on the spin of W(OMe)2: the singlet is lower in r²SCAN-D4, by up to 0.12 eV. The relaxed W(OMe)2 is taken as the triplet in every method. The methods disagree on the spin of W(OMe): the sextet is lower in PBE0-D3(BJ) and r²SCAN-D4, by up to 0.33 eV. The relaxed W(OMe) is taken as the quartet in every method.", "ωB97M-V": 3.7, "PBE0-D3(BJ)": 3.67, "r²SCAN-D4": 3.63, "B2GP-PLYP-D3(BJ)": 3.87, "CCSD(T)": 3.65}], "agreement": {"margin": 0.05, "all methods": {"on_each_member's_sign": {"agree": 9, "disagree": 0}, "on_each_pair's_order": {"agree": 32, "disagree": 2, "too_close_to_tell": 2}}, "PBE0-D3(BJ) against ωB97M-V": {"on_each_member's_sign": {"agree": 9, "disagree": 0}, "on_each_pair's_order": {"agree": 34, "disagree": 1, "too_close_to_tell": 1}, "mean_difference": -0.0233, "mean_absolute_difference_as_percent_of_the_mean_size": 5.2, "mean_absolute_difference_in_changes_between_members_as_percent_of_their_mean_size": 13.2}, "r²SCAN-D4 against ωB97M-V": {"on_each_member's_sign": {"agree": 9, "disagree": 0}, "on_each_pair's_order": {"agree": 32, "disagree": 1, "too_close_to_tell": 3}, "mean_difference": -0.0378, "mean_absolute_difference_as_percent_of_the_mean_size": 6.4, "mean_absolute_difference_in_changes_between_members_as_percent_of_their_mean_size": 16.0}, "B2GP-PLYP-D3(BJ) against ωB97M-V": {"on_each_member's_sign": {"agree": 9, "disagree": 0}, "on_each_pair's_order": {"agree": 34, "disagree": 1, "too_close_to_tell": 1}, "mean_difference": 0.107, "mean_absolute_difference_as_percent_of_the_mean_size": 5.1, "mean_absolute_difference_in_changes_between_members_as_percent_of_their_mean_size": 6.4}, "CCSD(T) against ωB97M-V": {"on_each_member's_sign": {"agree": 8, "disagree": 0}, "on_each_pair's_order": {"agree": 26, "disagree": 1, "too_close_to_tell": 1}, "mean_difference": -0.065, "mean_absolute_difference_as_percent_of_the_mean_size": 3.0, "mean_absolute_difference_in_changes_between_members_as_percent_of_their_mean_size": 5.3}}}, {"quantity": "the threshold at 0 K of dissociative ionisation, in eV", "methods_and_checks": ["A threshold is the least energy that an electron has to bring for the parts at rest, with no barrier or resonance calculated, and a negative one means that the step gives out energy. Single points in PySCF, in a triple-zeta basis with diffuse functions (quadruple zeta for CCSD(T)), on ωB97X-D3(BJ) structures, with a shared spin–orbit shift and, unless the value is vertical, zero-point energy. A member may never have been made. Each ion has the lowest form that any start reached. Other isomers weren't searched for, and may lie lower. The check that follows covers only the members that are marked as within it. On 16 measured thresholds of dissociative ionisation (of halomethanes, three hydrides and three carbonyls), ωB97M-V is off by a mean of 0.25 eV (2.1%), which passes the limit of 3% that was set beforehand, as do its trends."], "members": [{"member": "e⁻ + WCp2 → WCp⁺ + Cp + 2 e⁻ (X = Cp)", "note": "The methods disagree on the spin of WCp⁺: the triplet is lower in B2GP-PLYP-D3(BJ), by up to 0.04 eV. The relaxed WCp⁺ is taken as the quintet in every method.", "ωB97M-V": 12.25, "PBE0-D3(BJ)": 12.06, "r²SCAN-D4": 11.92, "B2GP-PLYP-D3(BJ)": 12.4}, {"member": "e⁻ + WH2 → WH⁺ + H + 2 e⁻ (X = H)", "ωB97M-V": 10.83, "PBE0-D3(BJ)": 10.88, "r²SCAN-D4": 11.04, "B2GP-PLYP-D3(BJ)": 10.73, "CCSD(T)": 10.79}, {"member": "e⁻ + WF2 → WF⁺ + F + 2 e⁻ (X = F)", "note": "The methods disagree on the spin of WF2: the singlet is lower in r²SCAN-D4, by up to 0.13 eV. The relaxed WF2 is taken as the triplet in every method. The methods disagree on the spin of WF2: the quintet is lower in r²SCAN-D4, by up to 0.09 eV. The relaxed WF2 is taken as the triplet in every method.", "ωB97M-V": 14.58, "PBE0-D3(BJ)": 14.1, "r²SCAN-D4": 14.12, "B2GP-PLYP-D3(BJ)": 14.47, "CCSD(T)": 14.39}, {"member": "e⁻ + WCl2 → WCl⁺ + Cl + 2 e⁻ (X = Cl)", "note": "The triplet of WCl2 lies too close to its quintet to be sure of its spin.", "ωB97M-V": 12.46, "PBE0-D3(BJ)": 12.47, "r²SCAN-D4": 12.54, "B2GP-PLYP-D3(BJ)": 12.43, "CCSD(T)": 12.39}, {"member": "e⁻ + WBr2 → WBr⁺ + Br + 2 e⁻ (X = Br)", "ωB97M-V": 11.65, "PBE0-D3(BJ)": 11.73, "r²SCAN-D4": 11.8, "B2GP-PLYP-D3(BJ)": 11.72, "CCSD(T)": 11.65}, {"member": "e⁻ + WI2 → WI⁺ + I + 2 e⁻ (X = I)", "note": "The spin–orbit shift, which is only rough for a transition metal's ions, is 0.42 eV for this value.", "ωB97M-V": 10.75, "PBE0-D3(BJ)": 10.82, "r²SCAN-D4": 10.84, "B2GP-PLYP-D3(BJ)": 10.84, "CCSD(T)": 10.69}, {"member": "e⁻ + W(NH2)2 → W(NH2)⁺ + NH2 + 2 e⁻ (X = NH2, amido)", "note": "The methods disagree on the spin of W(NH2)2: the triplet is lower in ωB97M-V, by up to 0.04 eV. The relaxed W(NH2)2 is taken as the quintet in every method.", "ωB97M-V": 10.82, "PBE0-D3(BJ)": 10.74, "r²SCAN-D4": 10.68, "B2GP-PLYP-D3(BJ)": 10.79, "CCSD(T)": 10.78}, {"member": "e⁻ + W(OH)2 → W(OH)⁺ + OH + 2 e⁻ (X = OH, hydroxo)", "note": "The methods disagree on the spin of W(OH)2: the singlet is lower in r²SCAN-D4, by up to 0.12 eV. The relaxed W(OH)2 is taken as the triplet in every method.", "ωB97M-V": 12.94, "PBE0-D3(BJ)": 12.45, "r²SCAN-D4": 12.35, "B2GP-PLYP-D3(BJ)": 12.86, "CCSD(T)": 12.78}, {"member": "e⁻ + W(OMe)2 → W(OMe)⁺ + OCH3 + 2 e⁻ (X = OMe, methoxo)", "note": "The methods disagree on the spin of W(OMe)2: the singlet is lower in r²SCAN-D4, by up to 0.12 eV. The relaxed W(OMe)2 is taken as the triplet in every method.", "ωB97M-V": 12.35, "PBE0-D3(BJ)": 11.86, "r²SCAN-D4": 11.69, "B2GP-PLYP-D3(BJ)": 12.37, "CCSD(T)": 12.3}], "agreement": {"margin": 0.05, "all methods": {"on_each_member's_sign": {"agree": 9, "disagree": 0}, "on_each_pair's_order": {"agree": 29, "disagree": 6, "too_close_to_tell": 1}}, "PBE0-D3(BJ) against ωB97M-V": {"on_each_member's_sign": {"agree": 9, "disagree": 0}, "on_each_pair's_order": {"agree": 32, "disagree": 2, "too_close_to_tell": 2}, "mean_difference": -0.169, "mean_absolute_difference_as_percent_of_the_mean_size": 1.8, "mean_absolute_difference_in_changes_between_members_as_percent_of_their_mean_size": 20.4}, "r²SCAN-D4 against ωB97M-V": {"on_each_member's_sign": {"agree": 9, "disagree": 0}, "on_each_pair's_order": {"agree": 31, "disagree": 4, "too_close_to_tell": 1}, "mean_difference": -0.183, "mean_absolute_difference_as_percent_of_the_mean_size": 2.5, "mean_absolute_difference_in_changes_between_members_as_percent_of_their_mean_size": 28.1}, "B2GP-PLYP-D3(BJ) against ωB97M-V": {"on_each_member's_sign": {"agree": 9, "disagree": 0}, "on_each_pair's_order": {"agree": 31, "disagree": 1, "too_close_to_tell": 4}, "mean_difference": -0.00222, "mean_absolute_difference_as_percent_of_the_mean_size": 0.6, "mean_absolute_difference_in_changes_between_members_as_percent_of_their_mean_size": 7.6}, "CCSD(T) against ωB97M-V": {"on_each_member's_sign": {"agree": 8, "disagree": 0}, "on_each_pair's_order": {"agree": 27, "disagree": 0, "too_close_to_tell": 1}, "mean_difference": -0.0763, "mean_absolute_difference_as_percent_of_the_mean_size": 0.6, "mean_absolute_difference_in_changes_between_members_as_percent_of_their_mean_size": 4.7}}}, {"quantity": "the threshold at 0 K of dissociative attachment, with the electron on what remains, in eV", "methods_and_checks": ["A threshold is the least energy that an electron has to bring for the parts at rest, with no barrier or resonance calculated, and a negative one means that the step gives out energy. Single points in PySCF, in a triple-zeta basis with diffuse functions (quadruple zeta for CCSD(T)), on ωB97X-D3(BJ) structures, with a shared spin–orbit shift and, unless the value is vertical, zero-point energy. A member may never have been made. Each ion has the lowest form that any start reached. Other isomers weren't searched for, and may lie lower. Thresholds of attachment aren't checked against measurements."], "members": [{"member": "e⁻ + WCp2 → WCp⁻ + Cp (X = Cp)", "note": "The methods disagree on the spin of WCp⁻: the singlet is lower in B2GP-PLYP-D3(BJ), by up to 0.04 eV. The relaxed WCp⁻ is taken as the triplet in every method. The quintet of WCp⁻ lies too close to its triplet to be sure of its spin. Its own record has more doubts.", "ωB97M-V": 5.25, "PBE0-D3(BJ)": 5.15, "r²SCAN-D4": 4.91, "B2GP-PLYP-D3(BJ)": 5.39}, {"member": "e⁻ + WH2 → WH⁻ + H (X = H)", "note": "In the reference determinant of B2GP-PLYP-D3(BJ), WH⁻ is a mixture of spins (⟨S²⟩ is 6.48, against 6.00 for a pure quintet), which makes B2GP-PLYP-D3(BJ) less sure.", "ωB97M-V": 1.92, "PBE0-D3(BJ)": 2.01, "r²SCAN-D4": 2.09, "B2GP-PLYP-D3(BJ)": 1.99, "CCSD(T)": 1.8}, {"member": "e⁻ + WF2 → WF⁻ + F (X = F)", "note": "The methods disagree on the spin of WF2: the singlet is lower in r²SCAN-D4, by up to 0.13 eV. The relaxed WF2 is taken as the triplet in every method. The methods disagree on the spin of WF2: the quintet is lower in r²SCAN-D4, by up to 0.09 eV. The relaxed WF2 is taken as the triplet in every method.", "ωB97M-V": 5.25, "PBE0-D3(BJ)": 4.98, "r²SCAN-D4": 5.05, "B2GP-PLYP-D3(BJ)": 5.3, "CCSD(T)": 5.05}, {"member": "e⁻ + WCl2 → WCl⁻ + Cl (X = Cl)", "note": "The triplet of WCl2 lies too close to its quintet to be sure of its spin.", "ωB97M-V": 2.87, "PBE0-D3(BJ)": 3.14, "r²SCAN-D4": 3.27, "B2GP-PLYP-D3(BJ)": 3.04, "CCSD(T)": 2.81}, {"member": "e⁻ + WBr2 → WBr⁻ + Br (X = Br)", "note": "The methods disagree on the spin of WBr⁻: the septet is lower in r²SCAN-D4, by up to 0.07 eV. The relaxed WBr⁻ is taken as the quintet in every method. The spin–orbit shift, which is only rough for a transition metal's ions, is 0.35 eV for this value.", "ωB97M-V": 2.11, "PBE0-D3(BJ)": 2.48, "r²SCAN-D4": 2.61, "B2GP-PLYP-D3(BJ)": 2.41, "CCSD(T)": 2.13}, {"member": "e⁻ + WI2 → WI⁻ + I (X = I)", "note": "The methods disagree on the spin of WI⁻: the septet is lower in PBE0-D3(BJ) and r²SCAN-D4, by up to 0.22 eV. The relaxed WI⁻ is taken as the quintet in every method. The spin–orbit shift, which is only rough for a transition metal's ions, is 0.46 eV for this value.", "ωB97M-V": 1.31, "PBE0-D3(BJ)": 1.73, "r²SCAN-D4": 1.8, "B2GP-PLYP-D3(BJ)": 1.71, "CCSD(T)": 1.37}, {"member": "e⁻ + W(NH2)2 → W(NH2)⁻ + NH2 (X = NH2, amido)", "note": "The methods disagree on the spin of W(NH2)2: the triplet is lower in ωB97M-V, by up to 0.04 eV. The relaxed W(NH2)2 is taken as the quintet in every method.", "ωB97M-V": 3.32, "PBE0-D3(BJ)": 3.53, "r²SCAN-D4": 3.5, "B2GP-PLYP-D3(BJ)": 3.51, "CCSD(T)": 3.29}, {"member": "e⁻ + W(OH)2 → W(OH)⁻ + OH (X = OH, hydroxo)", "note": "The methods disagree on the spin of W(OH)2: the singlet is lower in r²SCAN-D4, by up to 0.12 eV. The relaxed W(OH)2 is taken as the triplet in every method.", "ωB97M-V": 4.61, "PBE0-D3(BJ)": 4.37, "r²SCAN-D4": 4.31, "B2GP-PLYP-D3(BJ)": 4.73, "CCSD(T)": 4.44}, {"member": "e⁻ + W(OMe)2 → W(OMe)⁻ + OCH3 (X = OMe, methoxo)", "note": "The methods disagree on the spin of W(OMe)2: the singlet is lower in r²SCAN-D4, by up to 0.12 eV. The relaxed W(OMe)2 is taken as the triplet in every method.", "ωB97M-V": 4.42, "PBE0-D3(BJ)": 4.22, "r²SCAN-D4": 4.12, "B2GP-PLYP-D3(BJ)": 4.72, "CCSD(T)": 4.39}], "agreement": {"margin": 0.05, "all methods": {"on_each_member's_sign": {"agree": 9, "disagree": 0}, "on_each_pair's_order": {"agree": 34, "disagree": 1, "too_close_to_tell": 1}}, "PBE0-D3(BJ) against ωB97M-V": {"on_each_member's_sign": {"agree": 9, "disagree": 0}, "on_each_pair's_order": {"agree": 35, "disagree": 0, "too_close_to_tell": 1}, "mean_difference": 0.0611, "mean_absolute_difference_as_percent_of_the_mean_size": 7.0, "mean_absolute_difference_in_changes_between_members_as_percent_of_their_mean_size": 18.1}, "r²SCAN-D4 against ωB97M-V": {"on_each_member's_sign": {"agree": 9, "disagree": 0}, "on_each_pair's_order": {"agree": 35, "disagree": 0, "too_close_to_tell": 1}, "mean_difference": 0.0667, "mean_absolute_difference_as_percent_of_the_mean_size": 9.3, "mean_absolute_difference_in_changes_between_members_as_percent_of_their_mean_size": 23.3}, "B2GP-PLYP-D3(BJ) against ωB97M-V": {"on_each_member's_sign": {"agree": 9, "disagree": 0}, "on_each_pair's_order": {"agree": 34, "disagree": 0, "too_close_to_tell": 2}, "mean_difference": 0.193, "mean_absolute_difference_as_percent_of_the_mean_size": 5.6, "mean_absolute_difference_in_changes_between_members_as_percent_of_their_mean_size": 7.7}, "CCSD(T) against ωB97M-V": {"on_each_member's_sign": {"agree": 8, "disagree": 0}, "on_each_pair's_order": {"agree": 27, "disagree": 0, "too_close_to_tell": 1}, "mean_difference": -0.0663, "mean_absolute_difference_as_percent_of_the_mean_size": 2.7, "mean_absolute_difference_in_changes_between_members_as_percent_of_their_mean_size": 6.3}}}]}